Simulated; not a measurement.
{"what": "The passage of one Cr atom through monolayer 1H-MoS₂ with one S vacancy in the upper face, at 2% biaxial tension.", "series": ["Metals through monolayer 1H-MoS₂ with one S vacancy in the upper face, at 2% biaxial tension (the metal changes)", "Cr through monolayer 1H-MoS₂ with one S vacancy in the upper face, under biaxial tension (the strain changes)"], "method": "Plane-wave PAW DFT in our DFT code, with a smooth cutoff about 480 eV, Gaussian smearing of 0.01 eV, a dipole correction and a search for lower electronic states at each minimum and top. Structures, and every value that names no other method, are from r²SCAN+rVV10 on Γ alone, at its own lattice constant. The values of HSE06+rVV10, rev-vdW-DF2, RPBE are single points at those structures, and not their own minima or saddles. HSE06's rVV10 has our DFT code's own fitted damping. RPBE has no dispersion. Each value under energies includes the change that r²SCAN+rVV10 gave on a Γ-centred 3×3 k-mesh. The periodic cell is neutral, with one guest, and the sheet free-standing, with no substrate, metal film or field. Energies are static, with no zero-point or thermal terms, and with collinear spin and no spin–orbit coupling.", "search": "The learned potential PET-MAD-S 1.6 proposed the structures: it dropped the atom on up to ten spots of each face (or of one, where they're alike) and put it at 16 random places in the sheet, all within 2.5 Å of the defect's middle, and relaxed 14 ways through, of which 1 had its minima relaxed in DFT. The minima and tops given here were then relaxed in r²SCAN+rVV10, with every atom free and the cell fixed, the tops by a climbing elastic band. The atom was also dropped into the widest channel in r²SCAN+rVV10 itself. The path is the lowest over all those hops, which may be joined through copies by symmetry. Hops that looked far lower than the highest weren't climbed. No path was tried on which the atom stays behind in place of one of the sheet's, so a lower route may exist.", "lab_check": "The barriers are unchecked, as we found no measured one for a metal's passage through a known opening. Against related measurements, mostly on supported sheets or bulk crystals, r²SCAN+rVV10 missed two of our marks. Taking a top under the free atom's energy plus 0.3 eV as passable, it gave 4 of 5 reported outcomes (3 of them inferred with DFT's help), but not the only one that was blocked, Au at bilayer silica. For K on graphene it gave a binding 46% (0.46 eV) stronger, and a height just over 7% lower, than those on graphite, against marks of 25% and 7%. It met our marks on 6 bond lengths in graphene's holes (1.2% off on average; 4 are EXAFS fits of N-doped carbon powders) and on adatoms' sites and magnetism (5 of 6 right, but not Co's site).", "known_errors": "The search can miss a lower path or minimum. A second one, with other random starts and twice the effort, moved 5 of 58 random cases' barriers by over 0.1 eV: one down by 0.4 eV (53%), and four up by 8 to 14%. Another learned potential led DFT to a barrier over 0.1 eV lower in 2 of 27 (by 4 to 5%), and to such a deeper minimum in 1 of 28 (by 7% of its binding). Cells about twice as large moved 10 barriers by 0.05 eV on average (1.5% of their mean, but 45% of the smallest), and their binding energies by up to 7%, though the cases that depend most on the k-mesh weren't among them. In 4 cases VASP, on the same structures, differed by up to 0.02 eV in the barrier (at most 8%) and up to 0.13 eV in the binding energy (29% of that one).", "definitions": "A minimum counts if the guest has pulled none of the sheet's atoms from its place and lies within 3.3 Å of the defect's axis, or else only where no other was found. A landing is the lowest such one that an atom dropped from that side relaxed into, which can lie within the sheet, or at which the proposed paths stopped at over 2.1 Å from the middle on that side, if the way from there has the same top. A barrier is the path's top over that landing, so it leaves out the energy to get away again afterwards. The binding energy is the free atom's and the empty sheet's, less that of the deepest minimum that counts, which needn't lie on the path. A height is over the sheet's middle plane, as that lies about the atom. The solid metal is antiferromagnetic bcc Cr.", "doubts": ["Some of these results are doubtful; see the notes after them."], "empty_sheet": {"cell": "Mo27S53", "unstrained_lattice_constant_A": 3.172, "faces_are_alike": false, "widest_straight_channel_radius_to_the_nuclei_A": 1.81, "cell_moment_muB": {"r²SCAN+rVV10": 0.0, "HSE06+rVV10": 0.0, "rev-vdW-DF2": 0.0, "RPBE": 0.0}, "highest_filled_and_lowest_empty_level_from_the_upper_vacuum_eV": {"r²SCAN+rVV10": [-5.96, -4.96], "HSE06+rVV10": [-6.25, -4.8]}, "about": "This is the lowest form that was found from starts near the plain cut. One whose atoms have hopped to other sites could be lower.", "largest_move_as_the_opening_relaxed_A": 0.09}, "free_atom_moment_muB": {"r²SCAN+rVV10": 6.0, "HSE06+rVV10": 6.0, "rev-vdW-DF2": 6.0, "RPBE": 6.0}, "outcome": "In r²SCAN+rVV10 the cell's moment is 4 μB at the upper landing and 2 at the top, so the barrier assumes that the spin changes freely on the way.", "energies": {"barrier_from_above_eV": {"r²SCAN+rVV10": 3.81, "HSE06+rVV10": 4.25, "rev-vdW-DF2": 2.93, "RPBE": 3.28}, "barrier_from_below_eV": {"r²SCAN+rVV10": 2.89, "HSE06+rVV10": 3.36, "rev-vdW-DF2": 1.89, "RPBE": 2.28}, "binding_energy_eV": {"r²SCAN+rVV10": 3.07, "HSE06+rVV10": 3.17, "rev-vdW-DF2": 3.04, "RPBE": 2.45}, "top_over_the_free_atom_eV": {"r²SCAN+rVV10": 0.74, "HSE06+rVV10": 1.08, "rev-vdW-DF2": -0.11, "RPBE": 0.83}, "deepest_minimum_over_the_solid_metal_eV": {"r²SCAN+rVV10": 0.68}, "top_over_the_solid_metal_eV": {"r²SCAN+rVV10": 4.48}, "deepest_minimum_over_an_adatom_on_the_perfect_sheet_eV": {"r²SCAN+rVV10": -1.56, "HSE06+rVV10": -1.68, "rev-vdW-DF2": -1.58, "RPBE": -1.6}, "top_over_an_adatom_on_the_perfect_sheet_eV": {"r²SCAN+rVV10": 2.25, "HSE06+rVV10": 2.58, "rev-vdW-DF2": 1.34, "RPBE": 1.68}}, "agreement": {"barrier_from_above": "The 4 functionals span 1.32 eV (35% of r²SCAN+rVV10's value), and agree on the sign.", "binding_energy": "The 4 functionals span 0.72 eV (23% of r²SCAN+rVV10's value), and agree on the sign.", "top_over_the_free_atom": "The 4 functionals span 1.19 eV (161% of r²SCAN+rVV10's value), and differ in sign."}, "rates": {"about": "log₁₀ of the passages a second of an atom at the upper landing, by Arrhenius's law with an assumed, and not calculated, attempt frequency of 10¹³ per second. It leaves out getting away on the far side, and the atom's leaving by easier ways.", "at_100_C": {"r²SCAN+rVV10": -38.5, "HSE06+rVV10": -44.4, "rev-vdW-DF2": -26.6, "RPBE": -31.3, "spread_in_decades": 17.8}, "at_400_C": {"r²SCAN+rVV10": -15.5, "HSE06+rVV10": -18.8, "rev-vdW-DF2": -8.9, "RPBE": -11.6, "spread_in_decades": 9.9}}, "landing_from_above": {"height_A": 2.02, "nearest_neighbours_A": {"Mo": [2.71, 2.72, 2.98]}, "guest_hirshfeld_moment_muB": 4.13, "guest_bader_charge_e": 0.72, "largest_move_of_a_sheet_atom_A": 0.12, "cell_moment_muB": {"r²SCAN+rVV10": 4.0, "HSE06+rVV10": 4.0, "rev-vdW-DF2": 4.0, "RPBE": 4.0}, "highest_filled_and_lowest_empty_level_from_the_upper_vacuum_eV": {"r²SCAN+rVV10": [-5.55, -4.93], "HSE06+rVV10": [-5.93, -4.73]}}, "landing_from_below": {"height_A": -2.88, "nearest_neighbours_A": {"S": [2.37, 2.38, 2.39], "Mo": [2.84]}, "guest_hirshfeld_moment_muB": 4.26, "guest_bader_charge_e": 0.95, "largest_move_of_a_sheet_atom_A": 0.14, "cell_moment_muB": {"r²SCAN+rVV10": 4.0, "HSE06+rVV10": 4.0, "rev-vdW-DF2": 4.0, "RPBE": 4.0}, "highest_filled_and_lowest_empty_level_from_the_upper_vacuum_eV": {"r²SCAN+rVV10": [-5.52, -4.86], "HSE06+rVV10": [-6.04, -4.72]}}, "top_of_the_path": {"height_A": -0.71, "nearest_neighbours_A": {"S": [2.16, 2.33, 2.41], "Mo": [2.21, 2.35, 2.64]}, "guest_hirshfeld_moment_muB": 2.06, "guest_bader_charge_e": 0.78, "sheet_bonds_opened": ["Mo–S from 2.38 to 3.70 Å"], "largest_move_of_a_sheet_atom_A": 0.74, "cell_moment_muB": {"r²SCAN+rVV10": 0.0, "HSE06+rVV10": 2.0, "rev-vdW-DF2": 0.0, "RPBE": 0.0}, "highest_filled_and_lowest_empty_level_from_the_upper_vacuum_eV": {"r²SCAN+rVV10": [-5.8, -5.26], "HSE06+rVV10": [-6.28, -5.17]}, "energy_of_bending_the_sheet_alone_eV": 4.36}, "path": {"about": "From above to below, in r²SCAN+rVV10, without the finer mesh. Energies count from the landing from above, and the images' include the smearing's entropy.", "steps": [{"minimum_eV": 0.0, "height_A": 2.02, "nearest_neighbours_A": {"Mo": [2.71, 2.72, 2.98]}}, {"hop": "climbed", "top_eV": 2.53, "images_height_A": [2.02, 2.03, 1.78, 1.27, 0.94, 0.47, 0.1], "images_eV": [0.0, 0.01, 0.24, 1.22, 1.64, 2.53, 2.22], "images_cell_moment_muB": [4.0, 4.0, 4.0, 2.0, 2.0, 0.0, 0.0]}, {"minimum_eV": 2.22, "height_A": 0.1, "nearest_neighbours_A": {"Mo": [2.26, 2.26, 2.33], "S": [2.3, 2.33, 2.34, 2.49, 2.49]}}, {"hop": "climbed", "top_eV": 3.78, "images_height_A": [0.1, -0.06, -0.71, -2.0, -2.43, -1.61], "images_eV": [2.22, 2.81, 3.78, 2.69, 1.7, 3.16], "images_cell_moment_muB": [0.0, 0.0, 2.0, 4.0, 4.0, 2.0], "its_dips_relaxed": [{"minimum_eV": 1.07, "height_A": -2.86, "nearest_neighbours_A": {"S": [2.35, 2.35, 2.35]}}]}, {"minimum_eV": 3.16, "height_A": -1.61, "nearest_neighbours_A": {"S": [2.07, 2.43, 2.43], "Mo": [2.5, 2.5, 3.07]}}, {"hop": "climbed", "top_eV": 3.18, "images_height_A": [-1.61, -1.69, -2.12, -2.34, -2.5, -2.67, -2.87], "images_eV": [3.14, 3.08, 3.18, 2.72, 1.87, 1.21, 1.07], "images_cell_moment_muB": [0.0, 0.0, 2.0, 4.0, 4.0, 4.0, 4.0], "its_dips_relaxed": [{"minimum_eV": 1.09, "height_A": -2.87, "nearest_neighbours_A": {"S": [2.34, 2.36, 2.36]}}]}, {"minimum_eV": 1.07, "height_A": -2.87, "nearest_neighbours_A": {"S": [2.35, 2.35, 2.35]}}, {"hop": "climbed", "top_eV": 1.26, "images_height_A": [-2.87, -2.99, -3.11, -3.05, -2.88], "images_eV": [1.07, 1.15, 1.26, 1.13, 0.91], "images_cell_moment_muB": [4.0, 4.0, 4.0, 4.0, 4.0]}, {"minimum_eV": 0.91, "height_A": -2.88, "nearest_neighbours_A": {"S": [2.37, 2.38, 2.39], "Mo": [2.84]}}], "crosses_this_far_from_the_axis_A": 1.7}, "structures": {"about": "Cartesian positions in Å, from r²SCAN+rVV10, of the guest and of 24 of the sheet's atoms about its way.", "cell": [[14.561, 8.407, 0.0], [-14.561, 8.407, 0.0], [0.0, 0.0, 17.0]], "empty": ["Mo 3.20 -1.85 -0.03", "S 4.82 -2.78 1.53", "S 4.85 -2.80 -1.53", "Mo 1.58 0.91 -0.06", "S 3.15 0.00 1.51", "S 3.22 0.02 -1.57", "Mo 4.84 0.94 0.00", "Mo -1.58 0.91 -0.06", "S 0.00 0.00 -1.59", "S -1.57 2.73 1.51", "S -1.63 2.78 -1.57", "Mo 0.00 3.70 -0.03", "S 1.57 2.73 1.51", "S 1.63 2.78 -1.57", "Mo 3.23 3.72 0.00", "Mo -3.20 -1.85 -0.03", "S -1.58 -2.73 1.51", "S -1.59 -2.80 -1.57", "Mo 1.61 -4.66 0.00", "Mo 0.00 -1.82 -0.06", "S 1.58 -2.73 1.51", "S 1.59 -2.80 -1.57", "S -3.15 0.00 1.51", "S -3.22 0.02 -1.57"], "landing_from_above": ["Cr 0.37 -0.19 1.95", "Mo 3.22 -1.86 -0.03", "S 4.83 -2.79 1.54", "S 4.87 -2.81 -1.53", "Mo 1.63 0.98 -0.14", "S 3.13 0.01 1.50", "S 3.27 -0.01 -1.59", "Mo 4.84 0.94 0.00", "Mo -1.57 0.90 -0.04", "S 0.00 0.00 -1.61", "S -1.55 2.73 1.52", "S -1.63 2.79 -1.56", "Mo 0.00 3.73 -0.03", "S 1.59 2.75 1.49", "S 1.62 2.86 -1.61", "Mo 3.23 3.74 -0.01", "Mo -3.22 -1.87 -0.03", "S -1.60 -2.75 1.49", "S -1.66 -2.84 -1.61", "Mo 1.61 -4.66 0.00", "Mo -0.04 -1.89 -0.13", "S 1.55 -2.71 1.50", "S 1.64 -2.83 -1.59", "S -3.15 -0.02 1.52", "S -3.23 0.02 -1.56"], "landing_from_below": ["Cr 1.64 0.95 -2.98", "Mo 3.22 -1.89 -0.03", "S 4.83 -2.80 1.54", "S 4.87 -2.83 -1.53", "Mo 1.61 0.99 -0.13", "S 3.14 0.01 1.45", "S 3.31 -0.05 -1.62", "Mo 4.86 0.94 -0.02", "Mo -1.60 0.92 -0.06", "S -0.03 -0.03 -1.59", "S -1.57 2.74 1.51", "S -1.65 2.80 -1.57", "Mo -0.02 3.74 -0.04", "S 1.58 2.76 1.47", "S 1.62 2.91 -1.63", "Mo 3.24 3.75 -0.02", "Mo -3.21 -1.86 -0.02", "S -1.59 -2.75 1.51", "S -1.64 -2.84 -1.59", "Mo 1.61 -4.67 0.00", "Mo -0.03 -1.90 -0.10", "S 1.57 -2.75 1.49", "S 1.63 -2.84 -1.58", "S -3.15 -0.01 1.52", "S -3.25 0.01 -1.56"], "top_of_the_path": ["Cr 1.26 -0.55 -0.82", "Mo 3.41 -1.87 -0.06", "S 4.91 -2.81 1.57", "S 4.98 -2.83 -1.56", "Mo 1.97 1.27 0.21", "S 3.40 -0.03 1.60", "S 3.38 0.06 -1.56", "Mo 4.95 0.96 0.08", "Mo -1.64 0.80 -0.24", "S -0.50 -0.29 -2.05", "S -1.54 2.60 1.45", "S -1.57 2.78 -1.59", "Mo 0.05 3.73 0.02", "S 1.61 3.01 1.75", "S 1.75 2.92 -1.47", "Mo 3.29 3.87 0.13", "Mo -3.34 -1.93 -0.12", "S -1.75 -2.84 1.45", "S -1.93 -3.08 -1.79", "Mo 1.58 -4.60 -0.06", "Mo -0.42 -2.11 -0.33", "S 1.46 -2.54 1.25", "S 1.61 -2.77 -1.71", "S -3.15 -0.06 1.41", "S -3.39 -0.01 -1.64"]}, "notes_on_the_results": {"doubts": ["The top is a crossing of two electronic states, and not a smooth saddle. Other functionals would put that crossing elsewhere, so their single points there are probably too low."]}, "run_times": ["relaxation with r²SCAN+rVV10 in our DFT code (3 atoms): 6 s on 8 vCPUs (AMD EPYC).", "starting structures, relaxed by the learned potential PET-MAD-S 1.6 (80 atoms): 47 s on 4 vCPUs (AMD EPYC).", "r²SCAN+rVV10 relaxations in our DFT code, with searches for lower electronic states, 27 runs (80 to 81 atoms): 99 to 1,577 s each on 16 vCPUs (AMD EPYC, AMD EPYC 9755, Intel Xeon).", "a search for resting places and paths, by the learned potential PET-MAD-S 1.6 (81 atoms): 1,132 s on 8 vCPUs (AMD EPYC).", "r²SCAN+rVV10 climbing elastic band in our DFT code, with a search for lower electronic states at its top, 5 runs (81 atoms): 2,398 to 4,674 s each on 16 vCPUs (AMD EPYC 9755, Intel Xeon).", "single points in our DFT code, with searches for lower electronic states, by r²SCAN+rVV10, rev-vdW-DF2, RPBE, 5 runs (1 to 81 atoms): 35 to 1,894 s each on 16 vCPUs (AMD EPYC, AMD EPYC 9755).", "HSE06+rVV10 single point in our DFT code, started from r²SCAN+rVV10's, with searches for lower electronic states, 3 runs (81 atoms): 37 to 103 s each on one H100.", "single points in our DFT code, with searches for lower electronic states, by r²SCAN+rVV10 (80 atoms): 518 s on 16 vCPUs (AMD EPYC 9755).", "HSE06+rVV10 single point in our DFT code, started from r²SCAN+rVV10's, with searches for lower electronic states, 2 runs (1 to 80 atoms): 17 to 53 s each on one H200.", "r²SCAN+rVV10 relaxation of the solid metal in our DFT code (2 atoms): 10 s on 8 vCPUs (AMD EPYC)."]}